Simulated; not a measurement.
{"material": "amorphous Ti₃₉Ta₃₇Zr₂₄ oxide", "nominal_atomic_percent": {"O": 68.6, "Ta": 11.62, "Ti": 12.24, "Zr": 7.54}, "how_its_cells_were_made": "The learned potential PET-MAD-S 1.6 cooled 6 melts of about 102 atoms (starting temperature 4000 to 4400 K) at 87 to 97 K/ps, with its pressure corrected to DFT's, to 45% of their starting temperature, and then to 300 K in a few ps. VASP, in r²SCAN+rVV10 without spin, then relaxed each glass's atoms and volume at 0 K. Springs kept the hot anions from pairing. So fast a quench leaves more disorder than a real glass has, and the composition may really crystallise or unmix.", "cell": "Number 1 of 6. One cell's values scatter about the glass's.", "atoms_in_the_cell": {"O": 70, "Ta": 12, "Ti": 12, "Zr": 8}, "structure": {"method": "A learned potential's quench, last relaxed in r²SCAN+rVV10 by our DFT code.", "cubic_cell_side_angstrom": 10.742, "positions_angstrom": {"O": [[2.68, 4.51, 0.56], [4.62, 9.45, 0.4], [7.1, 7.3, 9.33], [5.78, 0.82, 6.13], [7.63, 9.53, 7.55], [10.61, 2.79, 4.77], [1.42, 7.78, 8.15], [10.0, 8.48, 7.21], [0.24, 6.9, 1.79], [1.65, 2.15, 9.78], [3.34, 7.02, 9.68], [6.99, 8.38, 4.32], [8.78, 4.23, 6.94], [5.47, 10.47, 2.73], [2.74, 10.58, 1.47], [0.49, 3.22, 7.05], [4.19, 1.2, 10.03], [2.56, 8.73, 3.86], [0.81, 4.96, 3.88], [6.69, 0.88, 8.65], [7.91, 3.42, 2.09], [5.38, 9.05, 8.97], [5.42, 6.24, 0.34], [1.3, 5.04, 9.16], [4.0, 4.76, 8.6], [5.2, 3.83, 10.65], [9.33, 9.02, 9.52], [8.97, 8.89, 2.6], [2.97, 4.58, 6.38], [7.51, 3.11, 10.28], [1.3, 2.91, 1.87], [4.23, 2.29, 7.89], [5.14, 8.79, 6.17], [6.25, 1.28, 0.55], [8.92, 1.51, 7.08], [9.42, 10.67, 4.98], [8.32, 6.36, 0.82], [10.33, 4.44, 1.05], [7.88, 0.32, 2.48], [6.35, 3.51, 7.84], [9.78, 1.71, 2.27], [3.21, 5.24, 2.99], [4.04, 2.16, 2.13], [0.23, 7.58, 4.49], [6.02, 5.04, 2.53], [0.7, 5.72, 6.61], [0.5, 9.71, 2.32], [10.12, 3.46, 9.48], [2.14, 1.48, 6.79], [8.98, 0.87, 10.56], [2.21, 10.1, 9.34], [8.75, 5.04, 3.85], [7.44, 9.09, 0.61], [1.37, 9.67, 6.14], [6.29, 5.13, 5.42], [7.67, 7.01, 6.6], [9.52, 6.28, 8.73], [4.8, 6.94, 4.16], [3.1, 7.39, 1.69], [3.43, 0.16, 4.62], [10.74, 0.16, 8.12], [3.78, 10.53, 7.25], [4.81, 6.36, 6.95], [2.62, 7.44, 6.02], [4.88, 3.1, 5.39], [7.6, 2.74, 4.82], [5.84, 7.88, 1.97], [0.7, 8.5, 10.59], [2.56, 2.86, 4.46], [0.83, 0.65, 4.07]], "Ta": [[5.77, 2.39, 9.53], [6.1, 7.19, 5.59], [10.28, 4.67, 8.07], [0.94, 3.77, 10.67], [5.81, 10.09, 7.53], [4.91, 4.4, 6.78], [2.69, 1.07, 8.68], [6.99, 9.23, 2.64], [4.01, 1.46, 5.89], [1.28, 3.98, 5.47], [4.59, 0.51, 1.28], [9.8, 10.7, 3.17]], "Ti": [[3.09, 9.2, 5.7], [0.43, 9.13, 8.82], [2.84, 3.42, 2.66], [4.68, 6.43, 2.49], [6.07, 8.14, 10.6], [0.59, 7.8, 6.18], [7.2, 4.29, 3.9], [8.09, 1.7, 1.12], [7.75, 2.81, 6.6], [2.02, 10.34, 3.16], [3.97, 5.32, 10.31], [8.43, 7.66, 8.13]], "Zr": [[0.09, 0.99, 6.09], [8.74, 0.18, 8.72], [2.74, 8.63, 0.12], [2.65, 6.23, 7.77], [10.06, 3.69, 2.89], [9.56, 7.93, 0.82], [1.57, 6.84, 3.14], [7.08, 4.82, 0.7]]}}, "density": {"method": "The volume that VASP's r²SCAN+rVV10 gave after the learned potential's quench.", "known_error": "It was 4% from the measured density (root mean square) in 45 oxide glasses and dense films.", "g_per_cm3": 6.16}, "thermal_conductivity": {"method": "Calculated by the harmonic theory of Allen and Feldman, in r²SCAN+rVV10 without spin, by our plane-wave PAW DFT code. That relaxed the cell's atoms again at its volume, to 0.003 eV/Å, and found its force constants by perturbation theory, at 500 eV and Γ. They were interpolated to 4×4×4 wavevectors, with the long-ranged forces of the Born charges. A mode's diffusivity sums its couplings to the others by the heat flux, and we gave that sum's delta function a Gaussian's standard deviation of 1.2 meV, which is four spacings of the lower half of the modes. The modes have Bose–Einstein statistics, and the structure is frozen at every temperature. Anharmonicity, the long free paths of sound waves, any electrons' heat and a film's interfaces are left out.", "known_error": "It usually reads low, and it failed its check on films. For about 55 bulk oxide glasses at room temperature, it gave a median 0.8 of the measured value, and 0.65 to 1.1 for eight in ten. About a quarter of those were measured as diffusivities, which we multiplied by our own heat capacities. For 19 oxide and nitride films the median was 0.8 too, but that range was 0.5 to 1.6, and it predicted the changes between one laboratory's films no better than assuming none. In–Zn and In–Ga–Zn oxides read 0.45 to 0.75, and no oxide of Hf or Zr could be checked. Other temperatures are nearly unchecked, and the cold values can be much lower still, as Si₃N₄'s was at 100 K.", "at_300_k_w_per_m_k": 0.913, "along_x_y_and_z_at_300_k_w_per_m_k": [0.925, 0.905, 0.908], "by_temperature_w_per_m_k": {"100 K": 0.416, "150 K": 0.599, "200 K": 0.737, "250 K": 0.839, "300 K": 0.913, "400 K": 1.01, "500 K": 1.06, "600 K": 1.09}}, "dielectric_response": {"method": "Perturbation theory in r²SCAN+rVV10 by our DFT code, on a shifted 2×2×2 mesh, with the ions' part from the harmonic modes at Γ. One soft mode can dominate that part in a cell.", "known_error": "These weren't themselves checked against measurements. In 356 oxide cells both constants were a median 2% above those of a method in VASP, whose static constant erred by about 25% against measured oxides. That one was 1.6 to 1.8 times too high for five of nine films with much La or Zr, and only 0.4 to 0.6 of the four highest measured constants, those of Nb₂O₅, SrTa₂O₆, LaLuO₃ and a bismuth borate.", "electronic_dielectric_constant": 4.97, "static_dielectric_constant": 24.9, "mean_born_charges_e": {"O": -2.57, "Ta": 6.29, "Ti": 5.02, "Zr": 5.51}}, "run_times": ["r²SCAN+rVV10 relaxation, perturbation theory with a field and Allen–Feldman sums in our DFT code (102 atoms): 512 s on 16 vCPUs (AMD EPYC)."]}